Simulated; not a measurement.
{"fragment": "CHNC", "formula": "C2HN", "face": "ScSi(010)", "about": "Part of a network of reactions for the thermal atomic layer deposition of ScSi on itself. The slab was cut from the crystal at rev-vdW-DF2's lattice (a = 3.975, b = 9.870, c = 3.658 Å), and is 7.6 Å thick, with its lowest 50% of atoms held and Sc and Si outermost. In rev-vdW-DF2 it had the lowest surface energy of 26 endings of 9 low-index faces that aren't polar, each in its smallest cell, at chemical potentials midway between those of the film's equilibria with its two neighbouring solids. In rev-vdW-DF2's tests of this slab with Cl, CO and an adatom, a finer k-mesh than the energies' moved an energy of adsorption by up to 0.01 eV (0.6%), a wider cell (where the site was the same) by 0.007 eV (0.3%), and more held layers by 0.02 eV (1.1%), where the percentages are of those energies' mean size. Its low work function can bring the program's warning of density in the vacuum, but 7.5 Å more vacuum moved the energies of HN(CH₃)₂, CH₃ and Br by at most 0.001 eV (0.1% of their binding).", "method": "Plane-wave PAW DFT. rev-vdW-DF2 made the structures and vibrations, from starts that learned potentials proposed, and r²SCAN+rVV10, optB88-vdW and RPBE are single points on those structures. optB88-vdW is close kin to rev-vdW-DF2, so their agreement shows little, and RPBE has no dispersion, so it binds large fragments too weakly. A star marks what is adsorbed. Each fragment is alone in its cell on a clean face, where a film that grows is crowded and rough. Energies are electronic, with no zero-point energy unless they say so. The slab is Sc32Si32, with its lowest 32 atoms held, in a cell of 1.16 nm² by 22.5 Å, with a dipole correction. Its k-mesh is 2×2 shifted for structures and 3×3 for energies, which are extrapolated from a Gaussian smearing of 0.2 eV. Each energy had a search for lower electronic states. rev-vdW-DF2's also tested for a magnet, and the other methods have spin only where it found one. Free molecules and solids were relaxed in rev-vdW-DF2 too, in cells and meshes of their own, and each method has one cutoff for them and the slab. Atoms count as bonded within 1.22 times the sum of their covalent radii plus 0.1 Å, and hollows of different stacking aren't told apart. Wavenumbers are with the slab held still, so by the reduced mass the stretch of a bond to one of its atoms is too low, by up to about half where that atom is much the lighter.", "search": "The learned potential PET-MAD relaxed 112 starts, which were made by docking it at random sites. It then tried 64 changes to the lowest. Another learned potential relaxed 144 more starts. DFT relaxed 4 of the proposed structures.", "known_errors": ["Against 9 binding energies of H, O and small molecules on Ru, Rh and Ir, derived from measurements, the mean absolute error was 0.33 eV (29% of the mean size) in rev-vdW-DF2, 0.49 (43%) in r²SCAN+rVV10, 0.33 (29%) in optB88-vdW and 0.29 (25%) in RPBE. In rev-vdW-DF2, all of them were too strong. RPBE's error is mostly that of NH₃ and two alkanes, which it binds too weakly or not at all. In rev-vdW-DF2, 7 differences between them of over 0.2 eV (0.61 on average) were 25% off, and 100% had the right sign. So rev-vdW-DF2 missed our pass mark (0.2 eV and 25%, with differences under 50% off and 85% right in sign). Trends between faces are barely tested. No measured case had a halogen, a precursor or a large ligand, or was on Mo or a compound.", "A random 75 early fragments were searched again, about three times as hard and from another seed. In rev-vdW-DF2 that found a state over 0.1 eV lower (3% of a mean formation energy) in 6 of them, by at most 0.8 eV. The larger ones among them had had about 50 to 65 starts on PET-MAD, where later ones have 112."], "first_starts_that_became_something_else_on_PET-MAD": {"cyclo[CCHN]*": 6}, "formation_energy_eV": {"reaction": "2 CH4(g) + NH3(g) → CHNC* + 5 H2(g)", "rev-vdW-DF2": 3.6, "r²SCAN+rVV10": 4.1, "optB88-vdW": 3.42, "RPBE": 4.39, "range": "0.97 eV, 25% of their mean size (0.68 eV without RPBE)", "signs": "agree"}, "in_rev-vdW-DF2": {"bonded": "C to 2 Sc (×2); N to 1 Sc", "bonds_to_the_slab_Å": {"C1–Sc(s)": [2.22, 2.49], "N2–Sc(s)": [2.36], "C3–Sc(s)": [2.35, 2.38]}, "own_bonds_Å": {"C1–N2": 1.25, "N2–C3": 1.35, "C3–H4": 1.11}, "bader_charge_e": -1.48, "bader_charges_e": {"C1": 0.08, "N2": -1.43, "C3": -0.14, "H4": 0.0}, "work_function_eV": {"clean": 2.93, "with_it": 3.48}, "d_band_centre_of_the_bonded_atoms_when_clean_eV": 1.38, "largest_move_of_a_slab_atom_Å": 0.32, "wavenumbers_cm-1": "153 196 220 251 320 442 491 639 1093 1143 1615 2911", "poses_and_their_eV_above_it_on_the_structures_mesh": [["C to 2 Sc (×2); N to 1 Sc", 0.0], ["C to 2 Sc (×2); N to 1 Sc", 0.09]], "structure_Å": "C1 0.00 0.00 1.55; N2 -0.39 1.03 2.13; C3 -0.59 2.35 1.88; H4 -1.16 2.86 2.68; Sc(s) -1.78 1.13 0.22; Sc(s) 0.84 -1.51 0.16; Sc(s) 0.37 3.66 0.18"}, "run_times": ["a search for a fragment's poses with the learned potential PET-MAD (68 atoms): 407 s on 16 vCPUs (Intel Xeon).", "relaxations with a learned potential, and not DFT (68 atoms): 23 s on one shared H100.", "rev-vdW-DF2 relaxation of a slab, 5 runs (64 to 68 atoms): 66 to 174 s each on 16 vCPUs (AMD EPYC, Intel Xeon).", "rev-vdW-DF2 single point on a slab, with a search for lower electronic states, 3 runs (64 to 68 atoms): 38 to 219 s each on 16 vCPUs (AMD EPYC, Intel Xeon).", "r²SCAN+rVV10 single point on a slab, with a search for lower electronic states, 2 runs (64 to 68 atoms): 90 to 267 s each on 16 vCPUs (AMD EPYC, Intel Xeon).", "optB88-vdW single point on a slab, with a search for lower electronic states, 2 runs (64 to 68 atoms): 47 to 85 s each on 16 vCPUs (AMD EPYC, Intel Xeon).", "RPBE single point on a slab, with a search for lower electronic states, 2 runs (64 to 68 atoms): 25 to 60 s each on 16 vCPUs (AMD EPYC, Intel Xeon).", "rev-vdW-DF2 force constants of an adsorbate by finite differences in the DFT code (68 atoms): 623 s on 16 vCPUs (Intel Xeon)."]}